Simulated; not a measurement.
{"material": "amorphous Zr₆₅Ba₁₉Ti₁₆ oxide", "nominal_atomic_percent": {"Ba": 6.76, "O": 64.41, "Ti": 5.69, "Zr": 23.13}, "how_its_cells_were_made": "The learned potential PET-MAD-S 1.6 cooled 6 melts of about 99 atoms (starting temperature 3800 to 4300 K) at 84 to 95 K/ps, with its pressure corrected to DFT's, to 45% of their starting temperature, and then to 300 K in a few ps. VASP, in r²SCAN+rVV10 without spin, then relaxed each glass's atoms and volume at 0 K. Springs kept the hot anions from pairing. So fast a quench leaves more disorder than a real glass has, and the composition may really crystallise or unmix.", "cell": "Number 5 of 6. One cell's values scatter about the glass's.", "atoms_in_the_cell": {"Ba": 7, "O": 63, "Ti": 5, "Zr": 23}, "structure": {"method": "A learned potential's quench, last relaxed in r²SCAN+rVV10 by our DFT code.", "cubic_cell_side_angstrom": 11.25, "positions_angstrom": {"Ba": [[0.43, 8.03, 2.45], [5.66, 2.08, 9.65], [11.23, 4.97, 5.58], [7.48, 6.34, 10.2], [10.02, 11.03, 10.57], [6.38, 4.44, 5.72], [4.43, 7.18, 2.96]], "O": [[10.49, 7.16, 9.69], [5.09, 5.86, 8.14], [6.01, 9.85, 6.84], [8.24, 7.2, 1.87], [2.35, 8.62, 4.23], [11.09, 2.59, 4.3], [8.0, 3.16, 3.52], [3.37, 11.14, 2.29], [3.43, 8.47, 8.07], [4.99, 0.04, 0.22], [1.62, 5.87, 1.18], [1.75, 2.54, 2.39], [7.39, 7.12, 7.46], [5.37, 2.25, 6.94], [9.66, 9.6, 2.13], [8.2, 9.46, 5.78], [9.44, 0.81, 3.09], [2.97, 1.08, 7.98], [8.81, 4.11, 9.44], [5.58, 8.3, 9.55], [3.12, 1.98, 10.83], [6.9, 11.02, 9.14], [9.16, 1.01, 8.24], [5.35, 4.06, 11.24], [3.0, 1.5, 5.02], [0.5, 3.13, 7.71], [3.27, 4.03, 5.91], [10.08, 8.33, 4.54], [7.41, 10.01, 3.47], [6.29, 7.78, 5.09], [8.45, 5.76, 4.74], [0.62, 10.9, 3.94], [10.46, 5.4, 3.0], [5.0, 3.29, 3.93], [6.15, 1.73, 2.1], [8.43, 1.9, 11.05], [5.89, 9.07, 1.45], [10.49, 5.06, 0.32], [7.93, 4.03, 1.15], [7.51, 11.05, 1.11], [1.25, 0.33, 9.65], [0.85, 0.08, 1.08], [2.62, 6.05, 9.51], [1.74, 4.87, 3.7], [8.88, 0.47, 5.65], [8.03, 8.91, 11.03], [3.28, 9.98, 10.16], [1.59, 6.41, 6.96], [8.99, 3.41, 6.41], [1.6, 4.08, 10.66], [0.86, 9.07, 7.77], [6.36, 5.46, 2.94], [4.23, 6.67, 0.3], [3.26, 3.51, 8.42], [10.81, 2.49, 10.06], [4.85, 10.24, 4.13], [1.58, 7.98, 10.95], [2.68, 10.22, 6.28], [4.01, 6.99, 6.06], [10.36, 2.68, 1.52], [10.11, 6.97, 6.95], [3.75, 4.34, 2.01], [9.31, 9.47, 8.34]], "Ti": [[7.99, 9.03, 1.63], [9.55, 3.48, 11.06], [3.65, 2.3, 6.74], [10.57, 8.15, 8.2], [6.34, 9.55, 5.03]], "Zr": [[6.27, 9.89, 10.62], [9.43, 10.19, 4.18], [2.36, 10.44, 8.36], [9.24, 2.25, 4.79], [8.55, 7.41, 5.77], [5.49, 7.77, 7.41], [3.49, 4.77, 0.07], [0.57, 4.34, 2.03], [2.75, 0.21, 0.29], [1.63, 2.43, 9.36], [3.02, 3.34, 3.87], [8.07, 10.76, 7.47], [5.55, 10.97, 2.19], [3.24, 5.36, 7.54], [0.77, 6.12, 10.57], [8.44, 5.39, 2.7], [5.76, 3.78, 2.08], [3.43, 7.87, 10.14], [0.24, 1.2, 2.62], [8.16, 1.75, 1.74], [2.69, 10.74, 4.33], [9.82, 2.85, 8.19], [2.34, 8.13, 6.23]]}}, "density": {"method": "The volume that VASP's r²SCAN+rVV10 gave after the learned potential's quench.", "known_error": "It was 4% from the measured density (root mean square) in 45 oxide glasses and dense films.", "g_per_cm3": 5.02}, "thermal_conductivity": {"method": "Calculated by the harmonic theory of Allen and Feldman, in r²SCAN+rVV10 without spin, by our plane-wave PAW DFT code. That relaxed the cell's atoms again at its volume, to 0.003 eV/Å, and found its force constants by perturbation theory, at 500 eV and Γ. They were interpolated to 4×4×4 wavevectors, with the long-ranged forces of the Born charges. A mode's diffusivity sums its couplings to the others by the heat flux, and we gave that sum's delta function a Gaussian's standard deviation of 1.1 meV, which is four spacings of the lower half of the modes. The modes have Bose–Einstein statistics, and the structure is frozen at every temperature. Anharmonicity, the long free paths of sound waves, any electrons' heat and a film's interfaces are left out.", "known_error": "It usually reads low, and it failed its check on films. For about 55 bulk oxide glasses at room temperature, it gave a median 0.8 of the measured value, and 0.65 to 1.1 for eight in ten. About a quarter of those were measured as diffusivities, which we multiplied by our own heat capacities. For 19 oxide and nitride films the median was 0.8 too, but that range was 0.5 to 1.6, and it predicted the changes between one laboratory's films no better than assuming none. In–Zn and In–Ga–Zn oxides read 0.45 to 0.75, and no oxide of Hf or Zr could be checked. Other temperatures are nearly unchecked, and the cold values can be much lower still, as Si₃N₄'s was at 100 K.", "at_300_k_w_per_m_k": 0.767, "along_x_y_and_z_at_300_k_w_per_m_k": [0.726, 0.755, 0.819], "by_temperature_w_per_m_k": {"100 K": 0.394, "150 K": 0.541, "200 K": 0.644, "250 K": 0.716, "300 K": 0.767, "400 K": 0.829, "500 K": 0.863, "600 K": 0.883}}, "dielectric_response": {"method": "Perturbation theory in r²SCAN+rVV10 by our DFT code, on a shifted 2×2×2 mesh, with the ions' part from the harmonic modes at Γ. One soft mode can dominate that part in a cell.", "known_error": "These weren't themselves checked against measurements. In 356 oxide cells both constants were a median 2% above those of a method in VASP, whose static constant erred by about 25% against measured oxides. That one was 1.6 to 1.8 times too high for five of nine films with much La or Zr, and only 0.4 to 0.6 of the four highest measured constants, those of Nb₂O₅, SrTa₂O₆, LaLuO₃ and a bismuth borate.", "electronic_dielectric_constant": 4.16, "static_dielectric_constant": 20.2, "mean_born_charges_e": {"Ba": 2.83, "O": -2.45, "Ti": 4.39, "Zr": 4.9}}, "run_times": ["r²SCAN+rVV10 relaxation, perturbation theory with a field and Allen–Feldman sums in our DFT code (98 atoms): 578 s on 16 vCPUs (AMD EPYC)."]}